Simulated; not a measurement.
{"defect": "a vacancy of In", "passivant": "2 H", "place": "3.7 Å into the bixbyite In₂O₃ from interface 1, bixbyite In₂O₃(001) under amorphous Al₂O₃", "stack": "amorphous Al₂O₃ on bixbyite In₂O₃(001)", "series": ["H at one In vacancy (at In38, a vacancy of In) in a stack of amorphous Al₂O₃ on bixbyite In₂O₃(001), by the number of passivating atoms"], "model": "The clean cell has 230 atoms and is 10.2 × 10.2 Å in the plane. It repeats 15 Å of bixbyite In₂O₃ and 12 Å of amorphous Al₂O₃, with no vacuum. The periodic stack has 15 Å of bixbyite In₂O₃(001), at its own lattice, and 12 Å of amorphous Al₂O₃, with two abrupt interfaces and no hydrogen. The glass was melted and quenched between the crystal's faces, with springs to keep the crystal whole, on the learned potential NEP89, and then annealed on the learned potential PET-MAD, while a restraint kept the layers from polarising along the normal. This one was chosen from 8 that r²SCAN relaxed, by their energies, gaps, built-in fields and odd coordinations. r²SCAN aged it by keeping whichever of 140 local disturbances lowered it, and relaxed its atoms and its period. It is one model of many possible local structures. The disorder of so small a cell leaves a built-in field of about 0.5 V/nm in the film, in HSE06, which shifts its levels with depth.", "method": "Plane-wave PAW DFT in our DFT code, with waves that fade out about a cutoff of 510 eV and end at 561, the one k-point (¼, ¼, ¼) and 0.01 eV of Gaussian smearing. The meta-GGA r²SCAN and the screened hybrid HSE06 each relaxed all the atoms, at a fixed lattice. The learned potential PET-MAD, which knows no charge, relaxed 66 starts of the bare defect and 56 with the passivant, and proposed their forms. Rough neutral single points, and then the relaxed states' orbitals, suggested which charges could be stable with the Fermi level between about -0.3 and 2.8 eV on HSE06's scale below. No charge past ±4 was tried, nor past ±2 in a cell that differs from the clean one only by an O atom or an added H. r²SCAN relaxed the likeliest forms, and any that were built by rule, with the charge +4, +3, +2, +1, 0, −1, −2 or −3 when bare and +3, +2, +1, 0 or −1 with the passivant. In each charge that the bare defect or the passivated one held, it also relaxed any new form among the lowest two that another learned potential found from those forms and 32 or more distortions. For the bare and the passivated defect that search had two rounds, whose starts and forms are counted together, repeats included. The second had more and other distortions, and handed up to twice as many forms to r²SCAN. HSE06 relaxed the lowest of them, and further starts. Each charge's lowest state was then solved again with a free spin and a search for lower electronic states. A charge counts only if it stays at the defect, and its periodic images are removed by this study's own solution of Komsa and Pasquarello's model for layered dielectrics. The single points are only of the charges that HSE06 holds. So small a cell can't show a shallow level. A layer's band edges are calculated apart, in the same functional on a k-mesh, and lined up by the potential at its inner atoms. They are the bulk material's, and lack a thin layer's confinement, though a monolayer's are those of the lone sheet. A crystal's have r²SCAN's shift from spin–orbit coupling, which nothing else has, and a glass's lie in the tails of its bands. No energy has vibrations or temperature.", "known_errors": "Against 10 measured activation energies of H₂'s reaction with dangling bonds and of the H's loss, with zero-point terms, HSE06 was 0.35 eV off on average (16% of their size). That missed our marks, but beat predicting no change between like cases. The others' mean misses were: HISS 0.36 eV (17%), r²SCAN 0.39 eV (18%). At the Si and Ge of a channel, its barriers counted from H₂ in the gas were on average 0.33 eV too low (21%), and its energies to free an H atom 0.48 eV too high (18%). Some of the measured barriers count from H₂ dissolved in the oxide, which could move that first error by 0.1 eV (6%) either way. Those are all in Si, SiGe, SiC or SiO₂, and no other material's, passivant's or step's energy was checked. r²SCAN's anharmonic X–H stretches were on average 2.6% from 12 measured ones, some of them on free surfaces. That failed our check, as it did no better between like cases than predicting no change. Against 10 measured levels of dangling bonds at Si and SiC under SiO₂, HSE06 was 0.58 eV off on average (28% of the gap). That failed our check, as it did no better between like cases than predicting no change. On Si its +1/0 levels were on average 0.31 eV too low (28%), and its 0/−1 levels 0.13 eV too high (12%). On SiC those of a C adatom over a second-layer C, which may not be the measured centre, were 2.01 eV too high (62%). Against 46 measured levels of main-group defects in bulk crystals, placed in the middle of such stacks' channels, HSE06 gave a value for 43, and was 0.13 eV off on average (7% of the gap). That missed our marks, but beat predicting no change between like cases. Against 24 measured levels of transition metals placed likewise, HSE06 was 0.18 eV off on average (13% of the gap). That passed our check. Against 9 measured levels in insulators, which are less surely assigned, HSE06 gave a value for 7, and was 0.54 eV off on average (8% of the insulator's calculated gap), mostly too low. That missed our marks, but beat predicting no change between like cases. Against 36 measured valence offsets at insulators, HSE06 was 0.73 eV off on average (36% of their size), mostly too low. That missed our marks, but beat predicting no change between like cases. HSE06's isotropic hyperfine couplings were a median of 22% from 9 measured ones. That missed our marks, but beat predicting no change between like cases. A 4×4 k-mesh moved r²SCAN's formation energies of seven defects by up to 0.03 eV (about 1%) in a stack on Si that is 12 Å wide, and a Si vacancy's by 0.18 eV (about 5%) in one of 11 Å. The search for forms had one round unless the method says two, and it can miss a lower one, above all in a glass. After one round, a harder search put some charge over 0.1 eV lower in r²SCAN in 18 of 70 random defects, by 0.55 eV on average (19% of those formation energies) and up to 1.3. After two, a third round did so in 8 of 50 others, by 0.47 eV on average (23% of those formation energies) and up to 1.0. A state with fewer than two unpaired electrons had our DFT code's light search for lower electronic states, and its standard one lowered none of 180 such states. In 139 defects, VASP's r²SCAN levels on the same structures differed by 0.02 eV on average (0.8% of the first layer's HSE06 gap). In 73 cases drawn at random, a wider search from another seed found a passivated form over 0.1 eV lower in r²SCAN for 21, by up to 3.44 eV (74% of its binding energy). In 69 cases, VASP's r²SCAN binding energy on the same structures differed by 0.03 eV on average (0.5%).", "notes": ["The lone interstitial: In HSE06's charge +1 it brings the new bond O84–H231.", "Bare: In charge −1 the atoms ended in different forms in HSE06 and r²SCAN, so part of their difference is one of structure.", "Bare: In r²SCAN charge −1 has another spin than in HSE06.", "With the passivant: In charge +1 and −1 the atoms ended in different forms in HSE06 and r²SCAN, so part of their difference is one of structure.", "With the passivant: In HISS charge +1 has another spin than in HSE06.", "With the passivant: In r²SCAN charge +1 has another spin than in HSE06.", "The interstitial H that some binding energies count from isn't at the named place in every charge. In HSE06 its charge +1 lies 3.9 Å into the bixbyite In₂O₃."], "conventions": "Edges, levels and orbitals count from each functional's own valence edge of bixbyite In₂O₃, where that layer comes nearest to the bare defect, though a lone interstitial inside that layer counts from the edge at its own place. A built-in field makes that edge vary with depth, which moves any energy that changes the charge. A binding energy is what it takes to remove the passivant, and a reaction energy is negative where passivation gives energy off. An energy at an edge or at mid-gap has the Fermi level there in bixbyite In₂O₃, and each defect in its lowest held charge. Atoms keep their numbers in the clean stack, added ones follow those, and z runs across the layers. Each near atom is at its periodic image nearest the defect, so a bond may cross the cell's edge. An IAO charge is an atom's charge in our DFT code's intrinsic atomic orbitals.", "band_edges_eV": {"HSE06": {"bixbyite In₂O₃": {"valence": 0.0, "conduction": 2.6}, "amorphous Al₂O₃": {"valence": -0.14, "conduction": 5.3}}, "HISS": {"bixbyite In₂O₃": {"valence": 0.0, "conduction": 3.55}, "amorphous Al₂O₃": {"valence": -0.22, "conduction": 6.29}}, "TASK": {"bixbyite In₂O₃": {"valence": 0.0, "conduction": 2.67}, "amorphous Al₂O₃": {"valence": -0.09, "conduction": 6.03}}, "r²SCAN": {"bixbyite In₂O₃": {"valence": 0.0, "conduction": 1.67}, "amorphous Al₂O₃": {"valence": -0.02, "conduction": 4.35}}, "G₀W₀ from HSE06, in the bulk crystal, on HSE06's scale, with no like correction to the defect's levels": {"known_error": "G₀W₀'s edges aren't shown to be better than the hybrids'. It has no vertex terms or vibrations, its gap of Si is 1.41 eV, or 26% over the 1.12 measured at room temperature, and a start from r²SCAN made seven crystals' gaps 6 to 15% narrower.", "bixbyite In₂O₃": {"valence": -0.86, "conduction": 2.54}}}, "binding_energy_eV": {"against 2 free H atoms": {"with both in charge +1": {"HSE06": 9.22, "HISS": 9.58}, "with both in charge 0": {"HSE06": 9.52, "HISS": 9.88}, "with both in charge −1": {"HSE06": 10.67, "HISS": 10.97, "r²SCAN": 10.77}, "at the valence edge": {"HSE06": 10.64, "HISS": 11.29, "r²SCAN": 9.98}, "at mid-gap": {"HSE06": 9.82, "HISS": 10.07, "r²SCAN": 10.27}, "at the conduction edge": {"HSE06": 8.77, "HISS": 8.14, "r²SCAN": 9.23}}, "against 2 separate atoms of interstitial H, as found at one place 7.3 Å into the bixbyite In₂O₃": {"at the valence edge, where HSE06 gives that the charge +1": {"HSE06": 0.5, "r²SCAN": 1.36}, "at mid-gap, where HSE06 gives that the charge +1": {"HSE06": 2.29, "r²SCAN": 3.31}, "at the conduction edge, where HSE06 gives that the charge +1": {"HSE06": 3.84, "r²SCAN": 3.94}}}, "reaction_energy_at_mid-gap_eV": {"exchanging atoms with H₂ molecules": {"HSE06": -5.29, "HISS": -5.55, "r²SCAN": -5.6}}, "effect on the gap of bixbyite In₂O₃": {"bare, it has a deep level in the gap; with the passivant, it has a deep level in the gap": ["HSE06", "HISS", "TASK", "r²SCAN"]}, "lowest_held_charges_as_the_Fermi_level_rises_through_that_gap": {"bare": {"HSE06": ["+1", "0", "−3"], "HISS": ["+1", "0", "−2", "−3"], "TASK": ["+1", "0", "−2", "−3"], "r²SCAN": ["0", "−2", "−3"]}, "passivated": {"HSE06": ["+2", "0", "−1"], "HISS": ["+2", "0", "−1"], "TASK": ["+2", "0", "−1"], "r²SCAN": ["+2", "−1"]}}, "charge_transition_levels_eV": {"bare": {"+1/0": {"HSE06": 0.85, "HISS": 1.42, "TASK": 0.1}, "0/−1, which are never the lowest together in HSE06": {"HSE06": 2.15, "HISS": 2.67, "TASK": 1.37, "r²SCAN": 1.33}, "0/−2": {"HSE06": 1.86, "HISS": 2.3, "TASK": 1.06, "r²SCAN": 1.0}, "0/−3": {"HSE06": 1.82, "HISS": 2.31, "TASK": 1.09, "r²SCAN": 1.04}, "−1/−2, which are never the lowest together in HSE06": {"HSE06": 1.57, "HISS": 1.94, "TASK": 0.76, "r²SCAN": 0.66}, "−2/−3, which are never the lowest together in HSE06": {"HSE06": 1.74, "HISS": 2.33, "TASK": 1.14, "r²SCAN": 1.13}}, "passivated": {"+2/+1, which are never the lowest together in HSE06": {"HSE06": 1.42, "HISS": 1.71, "TASK": 0.26, "r²SCAN": 0.66}, "+2/0": {"HSE06": 0.98, "HISS": 1.41, "TASK": 0.04}, "+2/−1": {"HSE06": 0.99, "HISS": 1.47, "TASK": 0.11, "r²SCAN": 0.18}, "+1/0, which are never the lowest together in HSE06": {"HSE06": 0.55, "HISS": 1.11, "TASK": -0.18}, "0/−1": {"HSE06": 1.0, "HISS": 1.58, "TASK": 0.25}}}, "agreement_of_the_functionals": {"spread_of_the_binding_energy_at_mid-gap": "0.45 eV, or 5% of HSE06's binding energy", "all_give_the_reaction_with_the_elements_one_sign": true}, "bare_at_mid-gap_in_HSE06": [{"charge": "0", "net_spin_moment_mu_B": 1, "atoms": [{"atom": "O82", "bonds_angstrom": {"O87": 1.299}, "iao_charge": -0.19, "iao_charge_in_the_clean_stack": -0.82}, {"atom": "O87", "bonds_angstrom": {"O82": 1.299, "In46": 2.416, "In39": 2.482}, "bond_angles_degrees": [94.7, 118.8, 119.1], "iao_charge": -0.21, "iao_charge_in_the_clean_stack": -0.8}, {"atom": "O98", "bonds_angstrom": {"In47": 2.033, "In33": 2.082, "In43": 2.113}, "bond_angles_degrees": [103.9, 105.7, 138.4], "iao_charge": -0.84, "iao_charge_in_the_clean_stack": -0.82}, {"atom": "O69", "bonds_angstrom": {"In26": 2.042, "In37": 2.075, "In30": 2.127}, "bond_angles_degrees": [103.9, 105.3, 136.3], "iao_charge": -0.84, "iao_charge_in_the_clean_stack": -0.82}, {"atom": "O67", "bonds_angstrom": {"In31": 2.06, "In30": 2.09, "In33": 2.119}, "bond_angles_degrees": [102.3, 123.7, 130.3], "iao_charge": -0.83, "iao_charge_in_the_clean_stack": -0.81}, {"atom": "O103", "bonds_angstrom": {"In42": 2.051, "In43": 2.084, "In37": 2.134}, "bond_angles_degrees": [103.3, 123.8, 132.2], "iao_charge": -0.83, "iao_charge_in_the_clean_stack": -0.82}, {"atom": "In28", "bonds_angstrom": {"O54": 2.099, "O66": 2.108, "O59": 2.152, "O51": 2.17, "O72": 2.182}, "iao_charge": 1.22, "iao_charge_in_the_clean_stack": 1.22}, {"atom": "In31", "bonds_angstrom": {"O67": 2.06, "O50": 2.078, "O51": 2.111, "O65": 2.173, "O84": 2.186}, "iao_charge": 1.22, "iao_charge_in_the_clean_stack": 1.22}], "distances_across_the_defect_angstrom": {"O82–O87": 1.3, "O69–O67": 3.08, "O98–O67": 3.09, "O98–O103": 3.15, "O69–O103": 3.16, "O82–O67": 3.27}, "new_bonds_angstrom": {"In46–O117": 2.18, "O82–O87": 1.3, "Al127–O194": 2.16, "Al133–O230": 2.04, "Al139–O204": 2.02}, "broken_bonds_angstrom": {"In28–O82": 2.53, "In31–O82": 3.21, "In36–O82": 2.59, "In42–O87": 3.08, "O117–Al121": 2.75, "Al128–O204": 2.74, "Al133–O196": 3.0}, "largest_move_of_a_host_atom_angstrom": {"within 5 Å": 0.92, "beyond": 0.53}, "hirshfeld_spins": {"O82": 0.5, "O87": 0.43}, "hyperfine_couplings_MHz": [{"atom": "O82", "isotope": "O-17", "isotropic": -53.9, "principal_values": [-238.3, 35.6, 40.9]}, {"atom": "O87", "isotope": "O-17", "isotropic": -49.6, "principal_values": [-211.0, 28.1, 34.0]}, {"atom": "O100", "isotope": "O-17", "isotropic": -5.7, "principal_values": [-11.9, -2.7, -2.5]}, {"atom": "O72", "isotope": "O-17", "isotropic": -4.0, "principal_values": [-9.6, -1.2, -1.0]}], "localised_orbitals": [{"eV": 0.18, "spin": "up", "filling": 1.0, "share_on_the_near_atoms": 0.48, "largest_shares": {"O98": 0.18, "O69": 0.08, "O85": 0.07, "O219": 0.07}}, {"eV": 0.22, "spin": "down", "filling": 1.0, "share_on_the_near_atoms": 0.65, "largest_shares": {"O82": 0.21, "O87": 0.17, "O69": 0.11, "O98": 0.05}}, {"eV": 0.24, "spin": "up", "filling": 1.0, "share_on_the_near_atoms": 0.72, "largest_shares": {"O69": 0.3, "O67": 0.24, "O98": 0.09}}, {"eV": 0.25, "spin": "down", "filling": 1.0, "share_on_the_near_atoms": 0.72, "largest_shares": {"O69": 0.2, "O67": 0.2, "O98": 0.09, "O82": 0.08}}, {"eV": 3.18, "spin": "down", "filling": 0.0, "share_on_the_near_atoms": 0.89, "largest_shares": {"O82": 0.46, "O87": 0.4}}], "included_correction_for_periodic_images_eV": -0.02}], "passivated_in_HSE06": [{"charge": "+2", "net_spin_moment_mu_B": 1, "atoms": [{"atom": "H231", "bonds_angstrom": {"O67": 0.97}, "iao_charge": 0.4}, {"atom": "H232", "bonds_angstrom": {"O103": 0.971}, "iao_charge": 0.38}, {"atom": "O82", "bonds_angstrom": {"O87": 1.302}, "iao_charge": -0.21, "iao_charge_in_the_clean_stack": -0.82}, {"atom": "O87", "bonds_angstrom": {"O82": 1.302, "In46": 2.409}, "bond_angles_degrees": [118.3], "iao_charge": -0.22, "iao_charge_in_the_clean_stack": -0.8}, {"atom": "O98", "bonds_angstrom": {"In47": 2.069, "In33": 2.083, "In43": 2.106}, "bond_angles_degrees": [100.8, 103.9, 134.7], "iao_charge": -0.85, "iao_charge_in_the_clean_stack": -0.82}, {"atom": "O69", "bonds_angstrom": {"In37": 2.073, "In26": 2.096, "In30": 2.147}, "bond_angles_degrees": [102.2, 102.7, 129.0], "iao_charge": -0.85, "iao_charge_in_the_clean_stack": -0.82}, {"atom": "O67", "bonds_angstrom": {"H231": 0.97, "In31": 2.197, "In30": 2.267, "In33": 2.3}, "bond_angles_degrees": [96.5, 98.2, 103.3, 110.2, 119.3, 127.3], "iao_charge": -0.73, "iao_charge_in_the_clean_stack": -0.81}, {"atom": "O103", "bonds_angstrom": {"H232": 0.971, "In42": 2.203, "In43": 2.247, "In37": 2.327}, "bond_angles_degrees": [86.6, 92.3, 96.0, 99.7, 124.1, 136.0], "iao_charge": -0.71, "iao_charge_in_the_clean_stack": -0.82}], "distances_across_the_defect_angstrom": {"O82–O87": 1.3, "O69–O67": 2.84, "O98–O67": 2.95, "O82–O67": 3.03, "O98–O103": 3.16, "O69–O103": 3.26}, "new_bonds_angstrom": {"In46–O117": 2.19, "O67–H231": 0.97, "O82–O87": 1.3, "O103–H232": 0.97, "Al133–O230": 2.08, "Al139–O204": 2.02}, "broken_bonds_angstrom": {"In28–O82": 2.66, "In31–O82": 3.3, "In36–O82": 2.65, "In42–O87": 3.0, "O117–Al121": 2.91, "Al128–O204": 2.79, "Al133–O196": 2.94, "Al156–O206": 2.72}, "largest_move_of_a_host_atom_angstrom": {"within 5 Å": 0.96, "beyond": 0.56}, "hirshfeld_spins": {"O82": 0.5, "O87": 0.43}, "hyperfine_couplings_MHz": [{"atom": "O82", "isotope": "O-17", "isotropic": -50.0, "principal_values": [-233.9, 39.6, 44.5]}, {"atom": "O87", "isotope": "O-17", "isotropic": -46.9, "principal_values": [-207.2, 30.4, 36.1]}, {"atom": "O100", "isotope": "O-17", "isotropic": -6.0, "principal_values": [-13.7, -2.3, -2.0]}, {"atom": "H231", "isotope": "H-1", "isotropic": -1.3, "principal_values": [-7.7, -6.0, 9.9]}], "localised_orbitals": [{"eV": -0.28, "spin": "down", "filling": 1.0, "share_on_the_near_atoms": 0.6, "largest_shares": {"O82": 0.28, "O87": 0.24}}, {"eV": 2.52, "spin": "down", "filling": 0.0, "share_on_the_near_atoms": 0.9, "largest_shares": {"O82": 0.45, "O87": 0.4}}], "included_correction_for_periodic_images_eV": 0.14}, {"charge": "+1", "net_spin_moment_mu_B": 2, "atoms": [{"atom": "H231", "bonds_angstrom": {"O82": 0.977}, "iao_charge": 0.38}, {"atom": "H232", "bonds_angstrom": {"O98": 0.965}, "iao_charge": 0.39}, {"atom": "O82", "bonds_angstrom": {"H231": 0.977, "In36": 2.23, "In28": 2.237, "In31": 2.362}, "bond_angles_degrees": [96.8, 96.8, 100.1, 111.6, 115.0, 131.4], "iao_charge": -0.76, "iao_charge_in_the_clean_stack": -0.82}, {"atom": "O87", "bonds_angstrom": {"In46": 2.112, "In42": 2.116, "In39": 2.236}, "bond_angles_degrees": [95.0, 101.4, 105.2], "iao_charge": -0.84, "iao_charge_in_the_clean_stack": -0.8}, {"atom": "O98", "bonds_angstrom": {"H232": 0.965, "In47": 2.177, "In33": 2.24, "In43": 2.309}, "bond_angles_degrees": [99.0, 99.5, 100.9, 112.3, 112.7, 131.6], "iao_charge": -0.73, "iao_charge_in_the_clean_stack": -0.82}, {"atom": "O69", "bonds_angstrom": {"In37": 2.2, "In26": 2.202, "In30": 2.3}, "bond_angles_degrees": [101.5, 102.8, 136.1], "iao_charge": -0.41, "iao_charge_in_the_clean_stack": -0.82}, {"atom": "O67", "bonds_angstrom": {"In30": 2.072, "In33": 2.117, "In31": 2.13}, "bond_angles_degrees": [101.5, 123.9, 126.1], "iao_charge": -0.84, "iao_charge_in_the_clean_stack": -0.81}, {"atom": "O103", "bonds_angstrom": {"In43": 2.19, "In37": 2.244, "In42": 2.327}, "bond_angles_degrees": [96.6, 129.6, 132.4], "iao_charge": -0.41, "iao_charge_in_the_clean_stack": -0.82}], "distances_across_the_defect_angstrom": {"O82–O87": 2.88, "O98–O67": 2.9, "O98–O103": 2.93, "O82–O67": 2.95, "O69–O67": 3.0, "O87–O103": 3.01}, "new_bonds_angstrom": {"O82–H231": 0.98, "O98–H232": 0.96}, "largest_move_of_a_host_atom_angstrom": {"within 5 Å": 0.27, "beyond": 0.12}, "hirshfeld_spins": {"O103": 0.88, "O69": 0.87}, "hyperfine_couplings_MHz": [{"atom": "O103", "isotope": "O-17", "isotropic": -24.2, "principal_values": [-160.0, 43.4, 44.1]}, {"atom": "O69", "isotope": "O-17", "isotropic": -22.0, "principal_values": [-155.2, 43.9, 45.2]}, {"atom": "In37", "isotope": "In-115", "isotropic": -89.9, "principal_values": [-91.5, -89.9, -88.3]}, {"atom": "O194", "isotope": "O-17", "isotropic": -1.2, "principal_values": [-6.8, 1.6, 1.7]}], "localised_orbitals": [{"eV": 1.32, "spin": "down", "filling": 0.0, "share_on_the_near_atoms": 0.87, "largest_shares": {"O69": 0.42, "O103": 0.38}}, {"eV": 1.68, "spin": "down", "filling": 0.0, "share_on_the_near_atoms": 0.87, "largest_shares": {"O103": 0.45, "O69": 0.39}}], "included_correction_for_periodic_images_eV": 0.06}, {"charge": "0", "net_spin_moment_mu_B": 1, "atoms": [{"atom": "H231", "bonds_angstrom": {"O82": 0.98}, "iao_charge": 0.38}, {"atom": "H232", "bonds_angstrom": {"O98": 0.966}, "iao_charge": 0.4}, {"atom": "O82", "bonds_angstrom": {"H231": 0.98, "In28": 2.222, "In36": 2.237, "In31": 2.349}, "bond_angles_degrees": [96.8, 97.5, 100.4, 111.8, 113.6, 131.7], "iao_charge": -0.76, "iao_charge_in_the_clean_stack": -0.82}, {"atom": "O87", "bonds_angstrom": {"In46": 2.09, "In42": 2.146, "In39": 2.191}, "bond_angles_degrees": [97.4, 102.2, 105.6], "iao_charge": -0.84, "iao_charge_in_the_clean_stack": -0.8}, {"atom": "O98", "bonds_angstrom": {"H232": 0.966, "In47": 2.157, "In33": 2.213, "In43": 2.328}, "bond_angles_degrees": [98.4, 100.1, 101.6, 102.9, 114.2, 133.2], "iao_charge": -0.74, "iao_charge_in_the_clean_stack": -0.82}, {"atom": "O69", "bonds_angstrom": {"In26": 2.179, "In37": 2.228, "In30": 2.28}, "bond_angles_degrees": [101.7, 104.0, 140.8], "iao_charge": -0.41, "iao_charge_in_the_clean_stack": -0.82}, {"atom": "O67", "bonds_angstrom": {"In30": 2.063, "In33": 2.119, "In31": 2.121}, "bond_angles_degrees": [101.4, 123.9, 128.2], "iao_charge": -0.84, "iao_charge_in_the_clean_stack": -0.81}, {"atom": "O103", "bonds_angstrom": {"In43": 2.058, "In37": 2.08, "In42": 2.14}, "bond_angles_degrees": [100.2, 127.3, 129.9], "iao_charge": -0.85, "iao_charge_in_the_clean_stack": -0.82}], "distances_across_the_defect_angstrom": {"O82–O87": 2.86, "O98–O67": 2.92, "O98–O103": 2.95, "O82–O67": 2.97, "O87–O103": 3.02, "O69–O67": 3.05}, "new_bonds_angstrom": {"O82–H231": 0.98, "O98–H232": 0.97}, "largest_move_of_a_host_atom_angstrom": {"within 5 Å": 0.3, "beyond": 0.09}, "hirshfeld_spins": {"O69": 0.87}, "hyperfine_couplings_MHz": [{"atom": "O69", "isotope": "O-17", "isotropic": -45.8, "principal_values": [-315.1, 88.3, 89.4]}, {"atom": "In26", "isotope": "In-115", "isotropic": -118.7, "principal_values": [-120.8, -118.6, -116.7]}, {"atom": "O53", "isotope": "O-17", "isotropic": -1.9, "principal_values": [-11.1, 2.6, 2.7]}, {"atom": "O68", "isotope": "O-17", "isotropic": -1.3, "principal_values": [-8.6, 2.2, 2.3]}], "localised_orbitals": [{"eV": 1.94, "spin": "down", "filling": 0.0, "share_on_the_near_atoms": 0.86, "largest_shares": {"O69": 0.82}}], "included_correction_for_periodic_images_eV": -0.01}, {"charge": "−1", "net_spin_moment_mu_B": 0, "atoms": [{"atom": "H231", "bonds_angstrom": {"O82": 0.977}, "iao_charge": 0.38}, {"atom": "H232", "bonds_angstrom": {"O98": 0.966}, "iao_charge": 0.4}, {"atom": "O82", "bonds_angstrom": {"H231": 0.977, "In28": 2.221, "In36": 2.236, "In31": 2.358}, "bond_angles_degrees": [96.7, 97.5, 100.3, 111.2, 116.2, 130.0], "iao_charge": -0.76, "iao_charge_in_the_clean_stack": -0.82}, {"atom": "O87", "bonds_angstrom": {"In46": 2.077, "In42": 2.146, "In39": 2.189}, "bond_angles_degrees": [97.3, 102.8, 106.4], "iao_charge": -0.84, "iao_charge_in_the_clean_stack": -0.8}, {"atom": "O98", "bonds_angstrom": {"H232": 0.966, "In47": 2.165, "In33": 2.245, "In43": 2.311}, "bond_angles_degrees": [100.1, 101.4, 101.9, 102.2, 114.5, 132.0], "iao_charge": -0.74, "iao_charge_in_the_clean_stack": -0.82}, {"atom": "O69", "bonds_angstrom": {"In26": 2.048, "In37": 2.087, "In30": 2.117}, "bond_angles_degrees": [103.7, 105.6, 134.6], "iao_charge": -0.85, "iao_charge_in_the_clean_stack": -0.82}, {"atom": "O67", "bonds_angstrom": {"In33": 2.082, "In30": 2.083, "In31": 2.097}, "bond_angles_degrees": [102.9, 125.6, 128.5], "iao_charge": -0.84, "iao_charge_in_the_clean_stack": -0.81}, {"atom": "O103", "bonds_angstrom": {"In43": 2.05, "In37": 2.118, "In42": 2.121}, "bond_angles_degrees": [100.1, 127.5, 132.3], "iao_charge": -0.85, "iao_charge_in_the_clean_stack": -0.82}], "distances_across_the_defect_angstrom": {"O82–O87": 2.9, "O98–O67": 2.94, "O82–O67": 2.99, "O69–O67": 3.04, "O98–O103": 3.05, "O87–O103": 3.07}, "new_bonds_angstrom": {"O82–H231": 0.98, "O98–H232": 0.97, "Al127–O194": 2.09, "Al133–O230": 2.14}, "broken_bonds_angstrom": {"Al133–O196": 2.89}, "largest_move_of_a_host_atom_angstrom": {"within 5 Å": 0.38, "beyond": 0.47}, "localised_orbitals": [{"eV": 0.23, "spin": "both", "filling": 1.0, "share_on_the_near_atoms": 0.4, "largest_shares": {"O216": 0.12, "O103": 0.11, "O99": 0.07, "O87": 0.06}}, {"eV": 0.3, "spin": "both", "filling": 1.0, "share_on_the_near_atoms": 0.5, "largest_shares": {"O69": 0.33, "O103": 0.07, "O56": 0.06, "O58": 0.05}}, {"eV": 0.37, "spin": "both", "filling": 1.0, "share_on_the_near_atoms": 0.62, "largest_shares": {"O69": 0.39, "O67": 0.19}}], "included_correction_for_periodic_images_eV": 0.03, "near_atoms_angstrom": {"H232": [-0.46, -0.68, 0.62], "H231": [0.13, 1.03, -0.51], "O82": [-0.61, 1.3, -1.1], "O98": [-1.13, -1.12, 1.17], "O87": [1.52, 1.26, 0.88], "O67": [-0.87, -1.62, -1.71], "O69": [2.14, -1.23, -1.61], "O103": [1.84, -1.72, 1.54], "In31": [-2.08, -0.04, -2.37], "In33": [-2.06, -2.55, -0.28], "In47": [-1.98, 0.13, 2.72], "In36": [-2.17, 2.61, -0.19], "O99": [-3.04, 1.14, 1.12], "In46": [0.69, 2.53, 2.3], "In43": [0.19, -2.52, 2.45], "In42": [2.96, 0.05, 1.91], "In30": [0.78, -2.47, -2.66], "In28": [0.1, 2.6, -2.75], "In37": [2.9, -2.49, -0.12], "O101": [-0.79, 3.57, 1.16], "In39": [2.94, 2.56, -0.16], "O85": [-0.68, -3.83, 0.91], "O219": [-0.51, -1.06, 3.84], "O66": [1.61, 3.53, -1.59], "In26": [2.98, -0.01, -3.02]}}], "hydrogen's_vibrations_in_r²SCAN": {"charge": "−1", "stretches_with_only_that_bond's_atoms_moving_per_cm": [{"bond": "O98–H232", "length_angstrom": 0.971, "with_H": {"harmonic": 3682, "anharmonic_fundamental": 3507}, "with_D": {"harmonic": 2681, "anharmonic_fundamental": 2587}}], "harmonic_modes_of_its_H_with_all_other_atoms_held_per_cm": [616, 744, 799, 986, 3294, 3576], "their_zero_point_energy_eV": {"H": 0.621, "D": 0.439}}, "higher_forms_with_the_passivant": {"charge +2": {"r²SCAN": [{"eV_higher": 0.39, "net_spin_moment_mu_B": 1, "new_bonds_angstrom": {"In46–O117": 2.17, "O81–H232": 0.98, "O82–O87": 1.33, "O103–H231": 0.98, "Al133–O230": 2.07, "Al139–O204": 2.01}, "broken_bonds_angstrom": {"In31–O82": 3.21, "In32–O81": 2.91, "In36–O82": 2.62, "In42–O87": 3.06, "O117–Al121": 2.89, "Al128–O204": 2.84, "Al133–O196": 2.95, "Al156–O206": 2.71}}]}, "charge +1": {"HSE06": [{"eV_higher": 0.13, "net_spin_moment_mu_B": 0, "new_bonds_angstrom": {"In46–O117": 2.19, "O67–H231": 0.98, "O82–O87": 1.47, "O103–H232": 0.97, "Al133–O230": 2.09, "Al139–O204": 2.03}, "broken_bonds_angstrom": {"In31–O82": 3.18, "In42–O87": 2.88, "O117–Al121": 2.72, "Al128–O204": 2.75, "Al133–O196": 2.96}}]}, "charge −1": {"r²SCAN": [{"eV_higher": 0.05, "net_spin_moment_mu_B": 0, "new_bonds_angstrom": {"O82–H231": 0.98, "O103–H232": 0.98}}, {"eV_higher": 0.1, "net_spin_moment_mu_B": 0, "new_bonds_angstrom": {"O67–H232": 0.98, "O82–H231": 0.99, "Al127–O194": 2.24, "Al133–O230": 2.08, "Al139–O204": 2.0}, "broken_bonds_angstrom": {"Al128–O204": 2.77, "Al133–O196": 2.99}}, {"eV_higher": 0.16, "net_spin_moment_mu_B": 0, "new_bonds_angstrom": {"O69–H232": 0.97, "O98–H231": 0.97, "Al127–O194": 2.1, "Al133–O230": 2.08, "Al139–O204": 2.02}, "broken_bonds_angstrom": {"Al128–O204": 2.74, "Al133–O196": 2.98}}, {"eV_higher": 0.28, "net_spin_moment_mu_B": 0, "new_bonds_angstrom": {"O87–H231": 1.0, "O98–H232": 0.97, "Al127–O194": 2.11, "Al133–O230": 2.09, "Al139–O204": 2.03}, "broken_bonds_angstrom": {"Al128–O204": 2.71, "Al133–O196": 2.98}}, {"eV_higher": 0.37, "net_spin_moment_mu_B": 0, "new_bonds_angstrom": {"O82–H231": 0.97, "O87–H232": 0.97, "Al127–O194": 2.09, "Al133–O230": 2.06, "Al139–O204": 2.01}, "broken_bonds_angstrom": {"Al128–O204": 2.75, "Al133–O196": 2.99}}, {"eV_higher": 0.91, "net_spin_moment_mu_B": 0, "new_bonds_angstrom": {"O67–H232": 0.98, "O69–H231": 0.98, "Al127–O194": 2.21, "Al133–O230": 2.08, "Al139–O204": 2.0}, "broken_bonds_angstrom": {"Al128–O204": 2.77, "Al133–O196": 2.98}}]}}, "charges_tried_and_not_held_with_the_passivant": {"HSE06": {"+3": "the charge or a change of bonds went elsewhere in the stack"}, "r²SCAN": {"+3": "the charge or a change of bonds went elsewhere in the stack", "0": "the charge or a change of bonds went elsewhere in the stack"}}, "run_times": ["r²SCAN relaxation in our DFT code, 134 runs (229 to 231 atoms): 50 to 1,387 s each on 16 vCPUs (AMD EPYC, AMD EPYC 9755, AMD EPYC 9R45, Intel Xeon, Intel Xeon 6975P-C, Intel Xeon Platinum 8488C).", "search of the defect's forms with the learned potential PET-MAD, 6 runs (229 to 231 atoms): 123 to 379 s each on 16 vCPUs (Intel Xeon).", "r²SCAN single point with a search for lower states in our DFT code, 11 runs (229 to 231 atoms): 100 to 840 s each on 16 vCPUs (AMD EPYC, AMD EPYC 9755, Intel Xeon, Intel Xeon 6975P-C).", "r²SCAN rough single points on the proposed forms in our DFT code, 15 runs (229 to 231 atoms): 37 to 223 s each on 16 vCPUs (AMD EPYC, Intel Xeon, Intel Xeon 6975P-C).", "relaxations with a learned potential, and not DFT, 16 runs (229 to 231 atoms): 4 to 17 s each on one shared H100.", "HSE06 relaxation in our DFT code, 16 runs (229 to 231 atoms): 186 to 4,389 s each on 16 vCPUs (AMD EPYC, Intel Xeon).", "HSE06 single point with a search for lower states in our DFT code, 10 runs (229 to 231 atoms): 371 to 4,211 s each on 32 vCPUs (AMD EPYC, AMD EPYC 9755, Intel Xeon).", "HISS single point with a search for lower states in our DFT code, 6 runs (229 to 230 atoms): 462 to 3,997 s each on 32 vCPUs (AMD EPYC, AMD EPYC 9755, Intel Xeon).", "TASK single point with a search for lower states in our DFT code, 6 runs (229 to 230 atoms): 94 to 995 s each on 16 vCPUs (AMD EPYC, Intel Xeon).", "HISS single point with a search for lower states in our DFT code, 4 runs (231 atoms): 44 to 117 s each on one H100.", "TASK single point with a search for lower states in our DFT code, 4 runs (231 atoms): 11 to 32 s each on one H100.", "r²SCAN relaxation in our DFT code (230 atoms): 11 s on one H100.", "r²SCAN displacements of hydrogen in our DFT code (231 atoms): 999 s on 16 vCPUs (Intel Xeon Platinum 8488C).", "HSE06 relaxation in our DFT code, 5 runs (231 atoms): 11 to 20 s each on one H200.", "HSE06 single point with a search for lower states in our DFT code, 3 runs (231 atoms): 27 to 30 s each on one H200."]}